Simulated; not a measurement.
{"formula": "Ta5Mo4Cr", "space_group": "P4/mmm", "property": "relaxed structure and formation energy", "method": {"name": "r²SCAN", "program": "dft", "known_error": "On magnetic metals in our tests, it missed measured formation enthalpies by 0.08 eV per atom and volumes by 2% on average. Its competing phases and elements may have used any of our builds. Put on one zero, their energies agreed within 0.13 meV per atom in nine of ten, but about one magnetic run in fifty ended in another state."}, "notes": ["A learned potential took the relaxation's first steps, and DFT finished it. No distortion of lower symmetry was looked for, except any that an order of spins or orbitals brings, so the crystal may be unstable against one.", "The values with spin–orbit coupling rest on a further run, with no atom moved and the spins started along c. All the others leave it out.", "The hull is built from a list of measured and predicted phases of these elements, in the same method. Most of those were relaxed by a learned potential and then loosely by DFT, which in a few left the potential's cell as it was.", "In our tests the cohesive energies of 22 transition metals missed by 0.4 eV per atom on average, and a compound carries its elements' errors in proportion.", "The states at the Fermi level are averaged over about 0.1 eV.", "A label such as Ta1 counts that element's sites, in the structure's order.", "The formation energy is relative to bcc Ta, bcc Mo and antiferromagnetic bcc Cr.", "Our list of phases has no other structure of this formula, so none was compared.", "r²SCAN puts the magnetic metals Cr, Fe and Co too low in energy beside many of their compounds, so one that has been made can seem unstable, most of all where that element is among its competing phases. In our tests, the formation energies of CoSb, Co₂P, Zr₂Co, HfCo₂, FeGe, FeSi and Cr₃Si lay about 0.1 to 0.2 eV per atom above measured ones, but those of Pt's alloys with Cr or Fe (CrPt₃, FePt, FePt₃ and Fe₃Pt) lay about as far below.", "r²SCAN can give a metal moments that are too large, or that the real one lacks, and can choose the wrong order."], "structure": {"cell": {"a": 3.196, "c": 15.971}, "sites": [["Ta", "1a", 0, 0, 0], ["Ta", "2g", 0, 0, 0.2025], ["Ta", "2g", 0, 0, 0.4041], ["Mo", "2h", 0.5, 0.5, 0.1012], ["Mo", "2h", 0.5, 0.5, 0.3039], ["Cr", "1d", 0.5, 0.5, 0.5]], "relaxed_in": "r²SCAN", "before_relaxation": {"source": "a calculated one from the Alexandria database", "space_group": "P4/mmm", "cell": {"a": 3.21, "c": 16.009}, "sites": [["Ta", "1a", 0, 0, 0], ["Ta", "2g", 0, 0, 0.2028], ["Ta", "2g", 0, 0, 0.4049], ["Mo", "2h", 0.5, 0.5, 0.1015], ["Mo", "2h", 0.5, 0.5, 0.3042], ["Cr", "1d", 0.5, 0.5, 0.5]]}}, "values": {"formation_energy_eV_per_atom": -0.127, "energy_above_hull_meV_per_atom": 41, "cohesive_energy_eV_per_atom": 6.71, "band_gap_eV": 0.0, "states_at_fermi_level_per_eV_per_atom": 0.69, "unenhanced_sommerfeld_coefficient_mJ_per_K2_per_mol_of_atoms": 1.63, "density_g_per_cm3": 13.64, "volume_Å3_per_atom": 16.32, "magnetic_order": "ferromagnetic", "kind_of_order_is_decided_in_this_method": true, "formation_energy_with_spin_orbit_eV_per_atom": -0.135, "band_gap_with_spin_orbit_eV": 0.0, "states_at_fermi_level_with_spin_orbit_per_eV_per_atom": 0.67, "dimensions_of_bonding": 3, "is_polar": false, "nearest_neighbours_Å": {"Ta–Cr": 2.73, "Ta–Mo": 2.77}, "neighbours": {"Ta1": "8 Mo at 2.78 Å and 6 Ta (4 at 3.20 and 2 at 3.23 Å)", "Ta2": "8 Mo at 2.78 Å and 6 Ta (4 at 3.20, 1 at 3.22 and 1 at 3.23 Å)", "Ta3": "4 Cr at 2.73 Å, 4 Mo at 2.77 Å and 6 Ta (1 at 3.06, 4 at 3.20 and 1 at 3.22 Å)", "Mo1": "8 Ta at 2.78 Å and 6 Mo (4 at 3.20, 1 at 3.23 and 1 at 3.24 Å)", "Mo2": "8 Ta (4 at 2.77 and 4 at 2.78 Å), 1 Cr at 3.13 Å and 5 Mo (4 at 3.20 and 1 at 3.24 Å)", "Cr": "8 Ta at 2.73 Å, 2 Mo at 3.13 Å and 4 Cr at 3.20 Å"}, "lowest_mixture_of_other_formulas": [{"formula": "Ta3Mo2", "space_group": "R-3m", "share_of_atoms": 0.5, "formation_energy_eV_per_atom": -0.177, "structure_is_from": "Alexandria"}, {"formula": "TaMo", "space_group": "Pm-3m", "share_of_atoms": 0.4, "formation_energy_eV_per_atom": -0.199, "structure_is_from": "OQMD"}, {"formula": "Cr", "share_of_atoms": 0.1}], "energy_above_that_mixture_meV_per_atom": 41}, "run_times": {"relaxation_and_ground_state": ["The learned potential PET-OMat, first guess at the structure, which DFT may not use (10 atoms): 8 s on 4 vCPUs (AMD EPYC).", "r²SCAN single point, 8 runs (10 atoms): from 11 s (256 k-points, light settings) to 43 s (512 k-points, spin-polarised) on 4 vCPUs (AMD EPYC), summing to 3.0 min.", "r²SCAN single point, 12 runs (spin-polarised): from 12 s (20 atoms, 128 k-points, light settings) to 83 s (40 atoms, 128 k-points) on 16 vCPUs (AMD EPYC), summing to 6.8 min.", "r²SCAN relaxation, 9 runs: from 8 s (10 atoms, 256 k-points, 5 steps) to 2.1 min (40 atoms, 72 k-points, spin-polarised, 5 steps) on 16 vCPUs (AMD EPYC), summing to 5.3 min.", "r²SCAN single point, 2 runs (20 atoms, 128 k-points, spin-polarised, light settings): 28 to 38 s each on 16 vCPUs (AMD EPYC).", "r²SCAN single point with band energies (10 atoms, 512 k-points, bands at 162 k-points, spin-polarised): 23 s on 16 vCPUs (AMD EPYC).", "r²SCAN single point with density of states (10 atoms, 162 k-points, 1,296-point k-mesh for the density of states, spin-polarised): 15 s on 16 vCPUs (AMD EPYC).", "r²SCAN+SOC single point with density of states (10 atoms, 162 k-points, 1,296-point k-mesh for the density of states): 39 s on 16 vCPUs (AMD EPYC).", "Together these used 4.1 vCPU-hours."]}}